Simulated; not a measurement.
{"title": "First ligand exchange, on α-cristobalite SiO₂(101) with 4.9 single silanols per nm²: Si(OEt)₄ binds at O–H and loses OEt as EtOH, helped by one MeNH₂ from the gas, which passes the proton on", "sort": "first ligand exchange", "process": "Steps of this sort occur in a precursor's half-cycle of atomic layer deposition. These molecules and this surface are one of many combinations that were calculated for comparison, and need not be a working process.", "equation": "O–H* + Si(OEt)₄ + MeNH₂ → O–Si(OEt)₃* + EtOH + MeNH₂", "notation": "A star marks what is bound to the surface. OEt is ethoxo. Energies from the gas include the helping molecule's own adsorption.", "surface": "α-cristobalite SiO₂(101) with 4.9 single silanols per nm²", "molecules": ["Si(OEt)₄, tetraethoxysilane (TEOS)", "MeNH₂, methylamine", "EtOH, ethanol"], "series": [{"series": "on α-cristobalite SiO₂(101) with 4.9 single silanols per nm²: SiL₄ binds at O–H and loses L as HL, helped by one MeNH₂ from the gas, which passes the proton on", "what_changes": "the ligand L", "here": "OEt"}, {"series": "on α-cristobalite SiO₂(101) with 4.9 single silanols per nm²: Si(OEt)₄ binds at O–H and loses OEt as EtOH, with or without a helper, whose own adsorption counts in energies from the gas", "what_changes": "the helping molecule", "here": "one MeNH₂ from the gas, which passes the proton on"}], "method": {"slab": "The slab was cut from the bulk crystal, with two sheets of tetrahedra. Its lowest layers are held at the bulk's places, and their cut bonds are capped with H. Its top was annealed with the learned potential PET-MAD-S 1.6, and r²SCAN+rVV10 then chose among several forms. The cell has r²SCAN+rVV10's own lattice constants. For this record DFT relaxed all but the 40 held atoms of the slab's 112 (Si₃₂H₁₆O₆₄), in a periodic cell of 12.86 by 12.86 Å at 99° (1.63 nm²) that is 27.5 Å high. Any DFT that went into making the slab beforehand, as for its lattice constants, was done in our DFT code, another plane-wave PAW code.", "dft": "Plane-wave PAW DFT in VASP 6.6.1, with a cutoff of 500 eV, the Γ point alone, Gaussian smearing of 0.01 eV and a dipole correction. Each gas is one molecule in a box, at the same cutoff. The PAW datasets are VASP's C_GW_new, H_GW, N_GW_new, O_GW_new and Si, whose projectors are applied in real space on slabs. Structures were converged on r²SCAN+rVV10's own forces, to 0.03 eV/Å unless a doubt says otherwise, by our optimiser, in which a learned potential only chooses the next point. Each energy is then a single point from a fresh start, with its total moment held at a whole number. Where a closed shell on a slab had orbitals that polarise easily, or a narrow gap, a start with opposed moments was tried too, and a triplet if that won, if the gap was narrow or, in r²SCAN+rVV10, if one atom had filled and empty levels close together. A molecule with a small gap was tried at other total moments. Other methods began from r²SCAN+rVV10's moments, and on a slab kept an open shell's total. The lowest state is given, and that search can miss a lower one. The values in HSE06-D3(BJ), rev-vdW-DF2 and RPBE are such single points on r²SCAN+rVV10's structures, and not those methods' own minima or saddles. RPBE has no dispersion term, so can put a state that dispersion binds, as it does a large adsorbed molecule, far too high. Short launches in RPBE start each run, seed its spins, and print the charges of r²SCAN+rVV10's orbitals, which they then hold still. Their energies and forces, of which VASP can warn, aren't used.", "search": "Paths were searched with the potential PET-MAD (PET-MAD-S 1.6, learned from r²SCAN without spin), with D3(BJ) added. From 4 choices of reacting atoms it relaxed 224 poses with the bonds half made, tried to climb from 32 of them to saddles, and drove the bonds from 20 other starts, and found 10 paths, repeats included. A second learned potential made 184 further searches for saddles and relaxed 200 poses of the adsorbed gas. 9 of the lowest paths were then tried in DFT. The record gives one that runs downhill from the gas if there is one, and otherwise the lowest, preferring those without side reactions. Each saddle has a negative curvature in DFT, and was followed down on both sides. A lower path, or another reaction altogether, may exist. Any barrier between the gas and the path's start wasn't searched for in DFT.", "clusters": "A value “on a cluster” is the slab's in HSE06-D3(BJ), plus the named method's less HSE06-D3(BJ)'s on C9H29NO5Si2, which is cut from each structure around the reacting atoms, with H on its 3 cut bonds. A gas is its own cluster. Those runs are PySCF's, all-electron and scalar-relativistic (X2C), with density fitting and no counterpoise correction. The functionals are in x2c-TZVPPall with added diffuse functions, and the VV10 and rVV10 terms are evaluated on densities that were converged without them. Whatever the cluster leaves out, such as most of a molecule's binding by dispersion, stays the hybrid's. As a test of the cut, the change from r²SCAN+rVV10 to HSE06-D3(BJ) in the barrier differs by 0.03 eV between cluster and slab, or 4% of that value. In six other cases, ωB97M-V's values on a cluster lay a mean 0.07 eV (6%) from its values on the whole slab in our DFT code, mostly binding more, and 0.19 eV (25%) for one adsorption.", "zero_point_terms": "They are harmonic, from the vibrations of 18 atoms at and around the reacting bonds, with all the others held. Each is for r²SCAN+rVV10's own states, and needn't suit a method whose value is between others. None is given for a value whose free molecule isn't wholly among those atoms. DFT's are from central differences of 0.03 Å, which soften the turning of an X–H, so that a free H₂'s or HF's reads up to about 200i cm⁻¹. "}, "known_errors": ["This sort of step missed our check against measurements. Against 4 measured apparent activation energies, of silanes with silica's OH and of water with Al–CH₃, with zero-point terms added, r²SCAN+rVV10 was off by 0.27 eV on average (31% of their mean size), and too low in 2. On the same structures the error was 0.26 eV (30%) in HSE06-D3(BJ), 0.28 eV (33%) in rev-vdW-DF2, 0.48 eV (56%) in RPBE. Of 5 differences over 0.3 eV between those cases, r²SCAN+rVV10 had the right sign in 3, and was off by 0.45 eV (55%) on average. One reference was measured in supercritical CO₂, and one is our slope through two measured rates. No barrier of a metal precursor, or on a nitride, was checked. As a rough test of energies, one molecule's ligand exchanges in r²SCAN+rVV10 released this share of a whole cycle's measured heat, which includes the film's condensation: 72% for Al₂O₃. These checks, and any counts of repeated searches, are from calculations in our DFT code, another code. On our DFT code's structures for 81 cases, VASP's barriers and energies differed from that code's by a mean 0.016 eV in r²SCAN+rVV10 (1.4% of their mean size), by 0.009 eV or less in HSE06-D3(BJ) and RPBE (under 1%), and by 0.031 eV in rev-vdW-DF2 (3%). In the 38 quickest of 64 cases that were repeated whole, r²SCAN+rVV10's values differed by a median 0.013 eV (1%). But three of those searches ended with another path or site, and had values up to fourfold, or 1.5 eV, apart.", "In 97 random steps of this kind, searched with one potential, a second search with twice the tries found a path more than 0.1 eV lower, or one with no barrier, in 16, where barriers averaged 0.9 eV. Three slower ones hadn't ended, and neither search can find a mechanism that wasn't among its routes.", "In our DFT code, a finer k-mesh moved barriers and reaction energies by under 0.01 eV on average (under 1%), and by 0.17 eV at most.", "Energies are electronic ones, extrapolated to no smearing, with no zero-point, thermal or entropy terms and no spin–orbit coupling. They hold for this slab and coverage, and the slab's size wasn't varied for this case."], "reacting_bonds": {"site_and_mechanism": "at an OH bonded to one Si, with that group's own hydrogen, with MeNH₂ passing the proton on", "bonds_to_form": ["H109–N147", "H151–O116", "Si113–O105"], "bonds_to_break": ["N147–H151", "O105–H109", "Si113–O116"]}, "outcome": "Two saddles were found on the path. The path's largest rise is from the path's end to the products apart.", "values": [{"quantity": "barrier", "definition": "The energy of saddle 1 less that of the adsorbed complex. It's the path's largest rise from a minimum to a later saddle. The path itself starts 0.32 eV above the latter, and no barrier between those two was calculated.", "eV": {"r²SCAN+rVV10": 0.65, "HSE06-D3(BJ)": 0.78, "rev-vdW-DF2": 0.65, "RPBE": 1.1, "ωB97M-V on a cluster": 0.75}, "agreement": "The slab's 3 methods with dispersion span 0.13 eV, or 20% of r²SCAN+rVV10's value.", "zero_point_term_to_add_eV": {"r²SCAN+rVV10": 0.02}}, {"quantity": "saddle's energy from the gas", "definition": "The energy of saddle 1 less that of the reactants apart. It's negative where the saddle lies below the gas's level.", "eV": {"r²SCAN+rVV10": -1.5, "HSE06-D3(BJ)": -1.38, "rev-vdW-DF2": -1.37, "RPBE": 0.83, "ωB97M-V on a cluster": -1.39}, "agreement": "The slab's 3 methods with dispersion agree on the sign, and span 0.13 eV, or 9% of r²SCAN+rVV10's value. RPBE, without dispersion, has the opposite sign to r²SCAN+rVV10."}, {"quantity": "reverse barrier", "definition": "The energy of saddle 1 less that of the path's end. It's the largest such rise on the way back from the path's end.", "eV": {"r²SCAN+rVV10": 0.99, "HSE06-D3(BJ)": 1.12, "rev-vdW-DF2": 0.96, "RPBE": 1.26, "ωB97M-V on a cluster": 1.06}, "agreement": "The slab's 3 methods with dispersion span 0.16 eV, or 16% of r²SCAN+rVV10's value.", "zero_point_term_to_add_eV": {"r²SCAN+rVV10": 0.01}}, {"quantity": "largest rise", "definition": "Each method's own largest rise from one state to a later one, between the reactants and the products, among the states that it calculated. In r²SCAN+rVV10 it's from the path's end to the products apart.", "eV": {"r²SCAN+rVV10": 1.72, "HSE06-D3(BJ)": 1.61, "rev-vdW-DF2": 1.65, "RPBE": 1.1, "ωB97M-V on a cluster": 1.57}, "agreement": "The slab's 3 methods with dispersion span 0.11 eV, or 6% of r²SCAN+rVV10's value."}, {"quantity": "adsorption energy", "definition": "The energy of the adsorbed complex less that of the reactants apart. It's negative where the gas binds, before it reacts. Only places near the reacting sites were searched.", "eV": {"r²SCAN+rVV10": -2.14, "HSE06-D3(BJ)": -2.17, "rev-vdW-DF2": -2.02, "RPBE": -0.27, "ωB97M-V on a cluster": -2.14}, "agreement": "The slab's 3 methods with dispersion agree on the sign, and span 0.15 eV, or 7% of r²SCAN+rVV10's value. RPBE, without dispersion, has the same sign as r²SCAN+rVV10."}, {"quantity": "reaction energy", "definition": "The energy of the products apart less that of the reactants apart. It's negative where the step releases energy. The surface after was relaxed from this path's end, and may not be in its lowest form.", "eV": {"r²SCAN+rVV10": -0.77, "HSE06-D3(BJ)": -0.9, "rev-vdW-DF2": -0.68, "RPBE": -0.13, "ωB97M-V on a cluster": -0.88}, "agreement": "The slab's 3 methods with dispersion agree on the sign, and span 0.22 eV, or 29% of r²SCAN+rVV10's value. RPBE, without dispersion, has the same sign as r²SCAN+rVV10."}, {"quantity": "reaction energy to the lowest product found", "definition": "The same equation's energy, to the lowest product of a separate search over sites and conformers, which a learned potential proposed and DFT relaxed. No path to that product was calculated. This case's series take this value. Its route or site, before it relaxed: at an OH bonded to one Si, with that group's own hydrogen, with MeNH₂ passing the proton on. In it O98 is bonded to Si74 and Si113; Si113 is bonded to O124, O98, O132 and O140.", "eV": {"r²SCAN+rVV10": -1.08, "HSE06-D3(BJ)": -1.19, "rev-vdW-DF2": -1.0, "RPBE": -0.15}, "agreement": "The slab's 3 methods with dispersion agree on the sign, and span 0.19 eV, or 18% of r²SCAN+rVV10's value. RPBE, without dispersion, has the same sign as r²SCAN+rVV10."}, {"quantity": "reaction energy before anything leaves", "definition": "The energy of the path's end less that of the reactants apart.", "eV": {"r²SCAN+rVV10": -2.49, "HSE06-D3(BJ)": -2.5, "rev-vdW-DF2": -2.33, "RPBE": -0.44, "ωB97M-V on a cluster": -2.45}, "agreement": "The slab's 3 methods with dispersion agree on the sign, and span 0.17 eV, or 7% of r²SCAN+rVV10's value. RPBE, without dispersion, has the same sign as r²SCAN+rVV10."}, {"quantity": "desorption energy of what leaves", "definition": "The energy of the products apart less that of the path's end. It includes the surface's relaxation afterwards, and no barrier to it was searched for.", "eV": {"r²SCAN+rVV10": 1.72, "HSE06-D3(BJ)": 1.61, "rev-vdW-DF2": 1.65, "RPBE": 0.31, "ωB97M-V on a cluster": 1.57}, "agreement": "The slab's 3 methods with dispersion agree on the sign, and span 0.11 eV, or 6% of r²SCAN+rVV10's value. RPBE, without dispersion, has the same sign as r²SCAN+rVV10."}], "notes": ["Where two minima follow each other on the path, the saddle between them wasn't located. They can differ in conformation or in bonding.", "No rate is given, since the barrier or the vibrations that were calculated don't support one.", "HSE06-D3(BJ)'s exact exchange is on VASP's coarser grid (PRECFOCK = Fast). "], "states": {"about": "All of these are r²SCAN+rVV10's, unless a key names another method. An atom's number is its place in the cell, and a bonded neighbour is any atom within about 1.3 times the sum of the covalent radii, which at a saddle can be a mere contact. Energies count from the surface before the step, with any arriving gas far away. An imaginary wavenumber is from DFT's curvature along a direction that the optimiser's model gave, so its size is roughly a lower limit. Stiff vibrations are the harmonic ones above 1300 cm⁻¹, of the atoms around the reacting bonds alone. A slab's gap and edges are those of the whole thin slab at its k-points, surface states and underside included, so they aren't the material's own. Where a molecule has no bound empty level, its LUMO is a state of its box. The dipole is the whole cell's, and is positive where its positive end is on top. Bader's charges are from VASP's smooth valence density, in basins that critic2 found, and in tests lay up to 0.23 e from those of our DFT code (about 6% of Si's, and 10% of H's). ", "in_order": [{"state": "the surface before the step", "is": "a minimum", "lengths_Å": {"O105–H109": 0.96}, "stiff_vibrations_per_cm": [3773], "bonded_neighbours_Å": {"O105": "H109 0.96, Si81 1.63", "H109": "O105 0.96"}, "bader_charges_e": {"O105": -1.49, "H109": 0.69}, "gap_eV": {"r²SCAN+rVV10": 6.71, "HSE06-D3(BJ)": 7.75}, "band_edges_from_the_vacuum_eV": {"r²SCAN+rVV10": {"highest_filled": -8.31, "lowest_empty": -1.6}, "HSE06-D3(BJ)": {"highest_filled": -9.2, "lowest_empty": -1.44}}, "dipole_e_Å": -0.1}, {"state": "the first arriving gas", "is": "a molecule of SiC₈H₂₀O₄", "lengths_Å": {"Si113–O116": 1.63}, "stiff_vibrations_per_cm": [1391, 1501, 3013, 3057], "bonded_neighbours_Å": {"Si113": "O132 1.63, O116 1.63, O140 1.63, O124 1.63", "O116": "C115 1.43, Si113 1.63"}, "bader_charges_e": {"Si113": 3.21, "O116": -1.39}, "homo_lumo_gap_eV": {"r²SCAN+rVV10": 6.52, "HSE06-D3(BJ)": 7.1}}, {"state": "the second arriving gas", "is": "a molecule of CH₅N", "lengths_Å": {"N147–H151": 1.01}, "bonded_neighbours_Å": {"N147": "H152 1.01, H151 1.01, C146 1.46", "H151": "N147 1.01"}, "bader_charges_e": {"N147": -1.16, "H151": 0.39}, "homo_lumo_gap_eV": {"r²SCAN+rVV10": 5.5, "HSE06-D3(BJ)": 6.0}}, {"state": "the adsorbed complex", "is": "a minimum off the path, the lowest that was found with the gas whole, which may lie at another site", "energy_eV": -2.14, "lengths_Å": {"H151–O116": 3.62, "N147–H151": 1.02, "Si113–O116": 1.63, "N147–H101": 1.57, "O116–H102": 1.69}, "bonded_neighbours_Å": {"H101": "O97 1.04", "H102": "O98 0.98", "Si113": "O140 1.62, O132 1.63, O116 1.63, O124 1.63", "O116": "C115 1.45, Si113 1.63", "N147": "H152 1.02, H151 1.02, C146 1.47", "H151": "N147 1.02"}, "bader_charges_e": {"H101": 0.65, "H102": 0.7, "Si113": 3.21, "O116": -1.39, "N147": -1.23, "H151": 0.46, "sum over the atoms from the gas": 0.16}, "gap_eV": {"r²SCAN+rVV10": 5.9, "HSE06-D3(BJ)": 6.56}, "dipole_e_Å": 0.94}, {"state": "the path's start", "is": "a minimum", "energy_eV": -1.83, "lengths_Å": {"H109–N147": 1.51, "H151–O116": 2.46, "Si113–O105": 3.4, "N147–H151": 1.02, "O105–H109": 1.06, "Si113–O116": 1.63}}, {"state": "saddle 1", "is": "a saddle", "energy_eV": -1.5, "lengths_Å": {"H109–N147": 1.1, "H151–O116": 2.06, "Si113–O105": 2.28, "N147–H151": 1.02, "O105–H109": 1.48, "Si113–O116": 1.65}, "angles_deg": {"H151–N147–H109": 102, "O105–H109–N147": 169, "N147–H151–O116": 123, "Si113–O116–H151": 131, "H109–O105–Si113": 106, "O116–Si113–O105": 82}, "bonded_neighbours_Å": {"O105": "Si81 1.59, Si113 2.28", "H109": "N147 1.10", "Si113": "O116 1.65, O132 1.66, O140 1.66, O124 1.68, O105 2.28", "O116": "C115 1.44, Si113 1.65", "N147": "H151 1.02, H152 1.03, H109 1.10, C146 1.48", "H151": "N147 1.02"}, "bader_charges_e": {"O105": -1.53, "H109": 0.58, "Si113": 3.2, "O116": -1.37, "N147": -1.29, "H151": 0.51}, "gap_eV": {"r²SCAN+rVV10": 5.24, "HSE06-D3(BJ)": 6.06}, "dipole_e_Å": 0.77}, {"state": "intermediate 1", "is": "a minimum", "energy_eV": -1.87, "lengths_Å": {"H109–N147": 1.03, "H151–O116": 1.64, "Si113–O105": 1.78, "N147–H151": 1.07, "O105–H109": 2.52, "Si113–O116": 1.7}}, {"state": "intermediate 2", "is": "a minimum", "energy_eV": -1.94, "lengths_Å": {"H109–N147": 1.02, "H151–O116": 1.7, "Si113–O105": 1.68, "N147–H151": 1.07, "O105–H109": 2.61, "Si113–O116": 1.87}}, {"state": "saddle 2", "is": "a saddle", "energy_eV": -1.8, "lengths_Å": {"H109–N147": 1.02, "H151–O116": 1.24, "Si113–O105": 1.64, "N147–H151": 1.28, "O105–H109": 2.63, "Si113–O116": 2.19}, "angles_deg": {"H151–N147–H109": 105, "O105–H109–N147": 93, "N147–H151–O116": 176, "Si113–O116–H151": 96, "H109–O105–Si113": 120, "O116–Si113–O105": 76}, "imaginary_wavenumber_per_cm": 525, "bonded_neighbours_Å": {"O105": "Si81 1.60, Si113 1.64", "H109": "N147 1.02", "Si113": "O105 1.64, O124 1.65, O140 1.65, O132 1.70, O116 2.19", "O116": "H151 1.24, C115 1.43, Si113 2.19", "N147": "H152 1.02, H109 1.02, H151 1.28, C146 1.47", "H151": "O116 1.24, N147 1.28"}, "bader_charges_e": {"O105": -1.63, "H109": 0.49, "Si113": 3.22, "O116": -1.24, "N147": -1.24, "H151": 0.59}, "gap_eV": {"r²SCAN+rVV10": 5.35, "HSE06-D3(BJ)": 6.29}, "dipole_e_Å": 0.62}, {"state": "the path's end", "is": "a minimum", "energy_eV": -2.49, "lengths_Å": {"H109–N147": 1.02, "H151–O116": 1.03, "Si113–O105": 1.62, "N147–H151": 1.67, "O105–H109": 2.87, "Si113–O116": 3.9}, "bonded_neighbours_Å": {"O105": "Si113 1.62, Si81 1.62", "H109": "N147 1.02", "Si113": "O105 1.62, O124 1.63, O140 1.63, O132 1.63", "O116": "H151 1.03, C115 1.43", "N147": "H109 1.02, H152 1.02, C146 1.47", "H151": "O116 1.03"}, "bader_charges_e": {"O105": -1.62, "H109": 0.47, "Si113": 3.21, "O116": -1.25, "N147": -1.24, "H151": 0.67}, "gap_eV": {"r²SCAN+rVV10": 5.67, "HSE06-D3(BJ)": 6.32}, "dipole_e_Å": 0.89}, {"state": "the surface after the step", "is": "a minimum", "lengths_Å": {"Si113–O105": 1.62}, "bonded_neighbours_Å": {"O105": "Si81 1.62, Si113 1.62", "Si113": "O105 1.62, O124 1.62, O132 1.63, O140 1.64"}, "bader_charges_e": {"O105": -1.62, "Si113": 3.21}, "gap_eV": {"r²SCAN+rVV10": 6.16, "HSE06-D3(BJ)": 7.06}, "band_edges_from_the_vacuum_eV": {"r²SCAN+rVV10": {"highest_filled": -7.03, "lowest_empty": -0.87}, "HSE06-D3(BJ)": {"highest_filled": -7.89, "lowest_empty": -0.83}}, "dipole_e_Å": 0.59}, {"state": "the first leaving gas", "is": "a molecule of C₂H₆O", "lengths_Å": {"H151–O116": 0.96}, "stiff_vibrations_per_cm": [1428, 1510, 2965, 2996, 3802], "bonded_neighbours_Å": {"O116": "H151 0.96, C115 1.43", "H151": "O116 0.96"}, "bader_charges_e": {"O116": -1.18, "H151": 0.61}, "homo_lumo_gap_eV": {"r²SCAN+rVV10": 6.29, "HSE06-D3(BJ)": 6.94}}, {"state": "the second leaving gas", "is": "a molecule of CH₅N", "lengths_Å": {"H109–N147": 1.01}, "bonded_neighbours_Å": {"H109": "N147 1.01", "N147": "H109 1.01, H152 1.01, C146 1.46"}, "bader_charges_e": {"H109": 0.4, "N147": -1.16}, "homo_lumo_gap_eV": {"r²SCAN+rVV10": 5.48, "HSE06-D3(BJ)": 5.98}}]}, "structures": {"about": "Positions in Å of the reacting groups and the atoms that hold them, with the vacuum along +z. The slab is periodic in its plane, so two bonded atoms may be printed a cell apart. The minima and saddles are r²SCAN+rVV10's.", "the path's start": "Si81 5.08 12.16 12.77; O105 4.92 11.33 14.12; H109 5.75 11.03 14.71; Si113 2.97 11.54 16.90; C114 6.10 11.12 19.26; C115 4.64 11.40 19.02; O116 4.32 11.06 17.66; H117 6.73 11.73 18.61; H118 6.33 10.06 19.07; H119 6.36 11.34 20.30; H120 4.41 12.46 19.20; H121 4.00 10.81 19.69; C122 -0.48 11.89 18.73; C123 0.54 12.27 17.70; O124 1.80 11.67 18.03; H125 -1.45 12.35 18.50; H126 -0.62 10.80 18.75; H127 -0.17 12.21 19.72; H128 0.23 11.94 16.70; H129 0.67 13.36 17.66; C130 4.21 14.98 15.36; C131 4.31 13.76 16.24; O132 3.12 12.95 16.10; H133 4.14 14.69 14.31; H134 3.33 15.58 15.61; H135 5.10 15.60 15.48; H136 5.18 13.16 15.97; H137 4.41 14.05 17.29; C138 0.76 8.79 16.02; C139 2.25 9.04 16.13; O140 2.57 10.41 15.79; H141 0.40 9.01 15.02; H142 0.55 7.74 16.23; H143 0.21 9.40 16.74; H144 2.61 8.83 17.15; H145 2.81 8.41 15.44; C146 7.99 11.47 15.64; N147 6.85 10.54 15.62; H148 8.81 11.13 16.28; H149 8.37 11.59 14.62; H150 7.65 12.45 15.98; H151 6.42 10.45 16.53; H152 7.16 9.62 15.32", "saddle 1": "Si81 5.07 12.16 12.91; O105 4.99 11.42 14.32; H109 6.25 10.82 14.81; Si113 3.66 11.67 16.16; C114 6.62 11.05 18.76; C115 5.21 11.43 18.37; O116 5.06 11.30 16.95; H117 7.35 11.69 18.25; H118 6.82 10.00 18.51; H119 6.76 11.17 19.84; H120 5.00 12.47 18.67; H121 4.48 10.80 18.88; C122 0.55 11.98 18.57; C123 1.39 12.40 17.39; O124 2.69 11.84 17.51; H125 -0.45 12.44 18.52; H126 0.43 10.89 18.60; H127 1.02 12.29 19.51; H128 0.91 12.09 16.45; H129 1.47 13.50 17.35; C130 4.31 15.43 15.27; C131 4.45 14.12 15.99; O132 3.48 13.18 15.49; H133 4.45 15.29 14.20; H134 3.33 15.88 15.44; H135 5.08 16.14 15.62; H136 5.46 13.71 15.82; H137 4.31 14.25 17.07; C138 1.07 8.88 15.91; C139 2.52 9.22 16.16; O140 2.92 10.39 15.40; H141 0.90 8.65 14.85; H142 0.81 7.99 16.48; H143 0.41 9.69 16.20; H144 2.68 9.42 17.23; H145 3.18 8.41 15.85; C146 8.22 11.48 15.27; N147 7.14 10.47 15.35; H148 9.11 11.14 15.79; H149 8.45 11.66 14.22; H150 7.85 12.41 15.70; H151 6.79 10.38 16.30; H152 7.46 9.55 15.01", "saddle 2": "Si81 5.05 12.34 12.78; O105 4.91 11.72 14.24; H109 7.49 11.21 14.20; Si113 4.08 11.64 15.66; C114 6.91 8.97 17.42; C115 5.49 9.07 16.89; O116 5.36 9.86 15.71; H117 7.28 9.96 17.72; H118 7.59 8.54 16.68; H119 6.92 8.33 18.30; H120 4.85 9.50 17.67; H121 5.12 8.06 16.66; C122 4.82 11.94 19.44; C123 4.53 12.68 18.15; O124 4.93 11.87 17.05; H125 4.57 12.57 20.31; H126 4.24 11.02 19.50; H127 5.88 11.68 19.50; H128 3.47 12.93 18.08; H129 5.09 13.62 18.12; C130 3.37 15.43 16.26; C131 3.98 14.30 15.45; O132 3.22 13.09 15.57; H133 2.35 15.62 15.95; H134 3.37 15.20 17.33; H135 3.95 16.34 16.10; H136 4.03 14.60 14.40; H137 5.02 14.13 15.78; C138 1.07 8.96 15.87; C139 2.55 9.27 15.82; O140 2.73 10.69 15.67; H141 0.56 9.24 14.95; H142 0.93 7.89 16.02; H143 0.59 9.49 16.70; H144 3.02 8.95 16.75; H145 3.03 8.75 14.99; C146 7.81 12.34 15.89; N147 7.53 11.06 15.21; H148 7.76 12.20 16.97; H149 8.78 12.74 15.60; H150 7.04 13.06 15.61; H151 6.43 10.48 15.50; H152 8.27 10.39 15.37", "the path's end": "Si81 5.10 12.27 12.79; O105 4.90 11.69 14.29; H109 7.76 11.93 14.19; Si113 4.03 12.05 15.61; C114 7.97 8.92 17.59; C115 6.64 8.94 16.86; O116 6.79 9.31 15.48; H117 8.41 9.92 17.60; H118 8.67 8.24 17.12; H119 7.82 8.61 18.63; H120 5.94 9.63 17.33; H121 6.18 7.94 16.85; C122 5.61 11.88 19.20; C123 4.71 12.49 18.14; O124 5.07 11.96 16.86; H125 5.41 12.33 20.17; H126 5.44 10.80 19.28; H127 6.66 12.04 18.95; H128 3.66 12.28 18.36; H129 4.84 13.58 18.12; C130 3.64 15.84 16.13; C131 4.19 14.68 15.35; O132 3.32 13.52 15.51; H133 2.63 16.09 15.80; H134 3.61 15.62 17.20; H135 4.29 16.71 15.97; H136 4.23 14.91 14.28; H137 5.20 14.42 15.68; C138 1.75 8.84 16.10; C139 3.03 9.63 16.23; O140 2.79 11.01 15.82; H141 1.43 8.79 15.05; H142 1.92 7.82 16.44; H143 0.95 9.28 16.69; H144 3.37 9.65 17.27; H145 3.81 9.20 15.61; C146 8.27 12.66 16.02; N147 8.17 11.57 15.04; H148 8.77 12.29 16.92; H149 8.84 13.52 15.64; H150 7.27 12.98 16.30; H151 7.24 10.24 15.40; H152 9.10 11.26 14.78"}, "run_times": ["search for the step's paths with the learned potential PET-MAD and D3(BJ) (152 atoms): 12,423 s on 16 vCPUs (AMD EPYC).", "first guesses at the step's saddles with the learned potential PET-MAD and D3(BJ) (152 atoms): 758 s on 16 vCPUs (AMD EPYC).", "searches for saddles and their ends with a learned potential, and not DFT, 3 runs (152 atoms): 46 to 830 s each on one shared H100.", "relaxations with a learned potential, and not DFT, 2 runs (136 to 152 atoms): 22 to 56 s each on one shared H100.", "checks of the proposed structures with the learned potential PET-MAD and D3(BJ), 2 runs (152 atoms): 62 to 531 s each on 8 vCPUs (AMD EPYC, Intel Xeon).", "search for the lowest product with the learned potential PET-MAD and D3(BJ) (152 atoms): 866 s on 16 vCPUs (AMD EPYC).", "single points of a molecule or a capped cluster in HSE06-D3(BJ), ωB97M-V, r²SCAN+rVV10, in a triple-zeta basis, in PySCF, 4 runs (6 to 9 atoms): 19 to 35 s each on 8 vCPUs (AMD EPYC).", "single points of a molecule or a capped cluster in HSE06-D3(BJ), ωB97M-V, r²SCAN+rVV10, in a triple-zeta basis, in PySCF, 6 runs (30 to 46 atoms): 166 to 634 s each on 16 vCPUs (AMD EPYC, Intel Xeon)."]}